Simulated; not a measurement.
{"formula": "Ca2Pd3Al", "space_group": "R-3m", "property": "electric field gradients and quadrupole couplings", "method": {"name": "r²SCAN", "program": "our DFT code", "known_error": "In our tests on 74 crystals, 83 quadrupole couplings of various elements lay typically 10% from the measured ones, and within 25% four times in five, though small ones can be far off."}, "notes": ["The gradients are for atoms at rest. Vzz is the tensor's principal value of largest size. A coupling is the size of eQVzz/h, for the isotope's tabulated quadrupole moment Q (Stone, IAEA, INDC(NDS)-0833, 2021).", "The gradient at Pd is what is left of large parts that cancel. In our repeats of gradients over 0.3 × 10²¹ V/m² that passed our other checks, our DFT code's and VASP's sizes differed by over a quarter at 3 of 36 sites of Pd and 12 of 55 of Pt."], "caution": "Some of these results are doubtful; see the notes after them.", "structure": {"cell": {"a": 5.668, "c": 12.194}, "sites": [["Ca", "6c", 0, 0, 0.3718], ["Pd", "9d", 0.5, 0, 0.5], ["Al", "3a", 0, 0, 0]], "relaxed_in": "r²SCAN", "starting_structure": "a calculated one from the Alexandria database"}, "values": {"sites": {"Ca": {"Vzz_1e21_V_per_m2": 0.55, "asymmetry": 0.0, "isotope": "43Ca", "quadrupole_coupling_size_MHz": 0.546, "highest_NQR_line_MHz": 0.117}, "Pd": {"Vzz_1e21_V_per_m2": -11.3, "asymmetry": 0.76, "isotope": "105Pd", "quadrupole_coupling_size_MHz": 180, "highest_NQR_line_MHz": 49.6}, "Al": {"Vzz_1e21_V_per_m2": -2.21, "asymmetry": 0.0, "Vzz_axis": "along c", "isotope": "27Al", "quadrupole_coupling_size_MHz": 7.83, "highest_NQR_line_MHz": 2.35}}}, "ground_state": {"method": "r²SCAN", "program": "our DFT code", "energy_above_hull_meV_per_atom": 0, "magnetic_order": "none"}, "notes_on_the_results": {"notes": ["By Löwdin's projections, Al's p orbital along the axis of Vzz holds 0.88 electrons, and the two across it 0.79 each on average. These counts move charge from anions to cations, so they compare only between sites with like neighbours, and to about 0.03 electron. In our tests an imbalance of under 0.2 electron followed the gradient poorly.", "At Ca and Pd, a coarser mesh of k-points may change the gradient by up to a quarter, or by 0.04 × 10²¹ V/m² where it is small."]}, "run_times": {"this_property": ["Our DFT code, r²SCAN single point with electric field gradients (6 atoms, 16×16×16 k-mesh): 11 s on 16 vCPUs (AMD EPYC).", "Our DFT code, r²SCAN single point with electric field gradients (6 atoms, 12×12×12 k-mesh): 14 s on 4 vCPUs (AMD EPYC).", "Our DFT code, r²SCAN single point (6 atoms, 784 k-points): 13 s on 4 vCPUs (AMD EPYC).", "Together these used 4.7 vCPU-minutes."]}}